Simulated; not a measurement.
{"material": "amorphous SiO₂/largely crystalline HfO₂ with an oxide layer of U", "family": "dipole layers between amorphous silica and largely crystalline hafnia", "design": {"dopant": "U", "codopant": null, "share": 50}, "added_cations_1e14_per_cm2": {"U": 7.26}, "method": "Learned potentials made this structure. NEP89 quenched the two films, and PET-MAD relaxed them, and then, with every mass set to 25 u, melted the middle of the stack at 5000 K, held it at 3200 K for 4.5 ps, cooled it to 1400 K in 9 ps and then to 100 K, and relaxed it. r²SCAN at 500 eV (PAW, Γ point, dipole correction) then relaxed it for up to 12 steps, towards 0.12 eV/Å. Atoms tagged 0 stayed where the potentials put them, and those tagged 2 moved as one body. The undoped stacks' and crystalline oxides' values were calculated beforehand in the DFT code, with the same PAW files. A threshold shift is the vacuum step of a blank, which is the same stack with a layer of HfO₂, less this stack's.", "check_against_measurements": "This method missed its check: for six elements, differences between mean shifts were 0.32 V off, where 0.25 was allowed and predicting no change gives 0.44. That supports a large change's direction, and not its size. The other quantities are unchecked. No measured shift was compared for U.", "limits": "There is no silicon channel, gate metal or fixed charge, and the layer was put at the interface by hand. The potentials have no explicit long-range electrostatics. PET-MAD's energies favour large dipoles more than r²SCAN's do, so it probably exaggerates differences between layers. The slab's free faces can set its gap. The melt's height is fixed by an assumed volume for each oxide, which the added thickness mostly repeats.", "note": "This is one small glass. Its step scatters from glass to glass by 0.6 to 1.2 V, depending on the layer, so only the mean of many is a prediction. A state's shares are as the DFT code divides it among the atoms, and another division would give other shares.", "zero_of_the_shifts": "The blank only adds HfO₂ to HfO₂, which should shift nothing, yet its vacuum step lies 0.26 ± 0.05 V from that of the stack with no layer, for an unknown cause. So the zero of these shifts is unsure by about that much, and those from the blank were mostly more negative than the measured ones.", "threshold_shift_of_all_cells_V": {"mean": -0.264, "standard_error": 0.067, "cells": 119, "mean_from_the_stack_with_no_layer": -0.005}, "r2SCAN": {"vacuum_step_hafnia_less_silica_eV": -1.97, "slab_gap_eV": 1.364, "highest_filled_state_shares": {"O": 0.77, "Si": 0.01, "Hf": 0.01, "U": 0.2}, "lowest_empty_state_shares": {"O": 0.09, "Si": 0.0, "Hf": 0.01, "U": 0.9}, "threshold_shift_V": 0.477, "largest_force_left_eV_per_angstrom": 0.101, "dopants": {"U": {"effective_coordination_number": 3.69, "oxygen_bond_angstrom": 1.944, "share_of_its_oxygens_on_Si": 0.09, "share_of_its_oxygens_on_Hf": 0.59}}, "Si_O_Si_bridges": 45, "oxygens_on_one_Si": 6, "O_O_bonds": 0}, "HSE06_on_that_structure": {"vacuum_step_hafnia_less_silica_eV": -2.114, "slab_gap_eV": 2.855}, "structure_from_the_learned_potentials": {"cell_angstrom": [10.5, 10.5, 31.0], "elements": "O Si Si O O Si Si O O Si O O Si O O O O O Si O O O O O O O O O Si O O Si O O O Si Si O O O Si O O O Si O O Si O O Si Si Si O Si O O O O Si O O Si Si Si O Si Si O O O O Hf Hf O Hf Hf O O O Hf Hf O O O O O O O O O O Hf O O O Hf Hf Hf O O O O O O Hf O Hf O O O O O O O O O Hf Hf Hf O O O Hf O O O Hf O O Hf Hf Hf O O Hf O O Hf O O Hf O Hf U U U O O O O O O O U O O U O O O O O U O U O O O O O U O O O O", "tags": "10001011111010010011000010101010111011110000100001011100011010100010011012111211221212221212222112122111222112121122222121111112121121222211112211111111111111111111111111111111", "positions_angstrom": [[10.156, 0.009, 10.26], [2.773, 7.508, 6.315], [5.548, 6.995, 7.119], [3.584, 1.217, 8.06], [2.448, 2.314, 10.125], [3.217, 6.475, 8.825], [10.383, 5.046, 10.833], [4.635, 9.358, 19.642], [3.616, 0.017, 10.534], [4.224, 10.043, 11.979], [8.304, 2.508, 9.415], [2.497, 7.604, 7.914], [4.357, 6.297, 14.425], [8.548, 8.969, 6.157], [0.393, 4.509, 6.893], [10.419, 1.124, 12.674], [6.854, 7.806, 7.631], [10.115, 5.268, 9.256], [3.678, 1.368, 9.657], [4.478, 8.452, 11.832], [9.142, 8.653, 8.727], [6.147, 5.694, 6.357], [2.276, 0.732, 5.927], [8.913, 0.657, 7.694], [1.368, 4.476, 11.093], [10.33, 0.14, 5.549], [9.817, 0.501, 18.091], [8.212, 4.478, 7.6], [9.852, 10.356, 11.884], [4.796, 1.503, 5.777], [9.217, 4.067, 11.362], [2.027, 4.667, 6.847], [3.102, 6.74, 10.375], [8.271, 10.159, 12.234], [5.088, 2.118, 10.014], [0.05, 9.358, 9.147], [5.346, 3.715, 9.799], [3.326, 10.342, 13.289], [5.681, 0.225, 12.176], [2.031, 7.57, 12.443], [6.69, 4.342, 7.058], [7.545, 0.778, 5.433], [4.416, 7.71, 6.162], [2.776, 3.269, 6.437], [7.118, 0.541, 11.551], [5.593, 3.934, 8.2], [2.401, 5.958, 5.879], [9.656, 5.201, 7.709], [9.346, 6.672, 7.098], [7.528, 2.086, 11.86], [8.824, 0.057, 6.162], [2.706, 3.59, 11.098], [0.668, 7.798, 11.612], [0.878, 8.288, 10.059], [1.202, 10.078, 6.255], [2.55, 5.073, 8.335], [4.798, 6.534, 8.479], [10.275, 6.456, 11.596], [4.018, 4.365, 10.448], [6.364, 1.635, 6.19], [6.674, 4.213, 10.573], [6.475, 1.238, 7.773], [7.956, 3.246, 10.83], [3.366, 1.736, 6.544], [7.773, 1.135, 8.756], [0.888, 9.844, 7.845], [3.484, 7.188, 11.863], [8.456, 7.984, 7.423], [6.737, 3.186, 5.945], [4.167, 6.072, 12.814], [7.236, 0.201, 9.957], [1.851, 8.677, 5.661], [6.268, 5.776, 19.05], [4.592, 2.204, 25.141], [4.559, 5.645, 20.202], [9.438, 1.048, 20.172], [4.539, 3.805, 21.347], [2.841, 1.056, 25.565], [7.888, 2.546, 17.761], [5.952, 0.836, 18.221], [2.839, 10.122, 24.038], [6.345, 10.12, 24.036], [1.121, 9.374, 19.276], [4.592, 3.457, 23.559], [2.334, 2.43, 15.174], [6.344, 8.747, 25.506], [9.842, 8.746, 25.517], [8.103, 8.709, 23.554], [5.928, 6.347, 14.834], [2.84, 6.308, 25.566], [6.455, 9.785, 21.93], [4.592, 0.732, 23.75], [9.84, 4.866, 24.042], [8.092, 5.985, 23.746], [6.343, 1.055, 25.564], [7.121, 9.82, 16.452], [4.649, 10.397, 21.314], [4.592, 7.455, 25.138], [6.415, 9.343, 18.303], [1.084, 8.709, 23.554], [8.094, 3.459, 23.557], [0.711, 1.452, 20.978], [5.521, 3.695, 19.154], [10.276, 3.585, 13.9], [1.091, 0.736, 23.749], [2.838, 4.868, 24.044], [4.59, 5.982, 23.751], [2.598, 6.109, 20.024], [2.76, 7.119, 18.31], [6.343, 3.497, 25.512], [5.025, 2.708, 16.575], [8.094, 0.736, 23.746], [2.064, 9.733, 16.554], [7.945, 1.833, 21.144], [1.091, 3.458, 23.562], [2.838, 8.748, 25.506], [6.342, 6.307, 25.564], [8.094, 2.202, 25.139], [6.342, 4.869, 24.041], [8.188, 3.74, 21.361], [4.593, 8.707, 23.554], [8.122, 1.913, 15.148], [2.767, 10.16, 21.897], [6.595, 1.267, 16.231], [4.926, 1.772, 20.947], [2.678, 4.075, 17.61], [9.926, 4.469, 21.981], [8.093, 7.455, 25.137], [7.934, 4.957, 19.729], [9.838, 3.495, 25.516], [1.059, 3.458, 21.143], [3.596, 9.65, 15.232], [1.088, 7.456, 25.138], [2.773, 4.657, 21.938], [9.839, 6.303, 25.566], [9.842, 10.117, 24.039], [9.842, 1.052, 25.567], [1.089, 5.983, 23.75], [1.09, 9.148, 21.292], [3.106, 0.847, 18.441], [7.295, 5.261, 17.246], [3.024, 9.095, 18.276], [2.842, 3.497, 25.517], [1.091, 2.202, 25.144], [1.63, 4.904, 16.376], [8.099, 8.536, 21.265], [4.293, 2.289, 18.556], [3.721, 7.726, 14.838], [3.601, 5.018, 15.135], [4.565, 9.302, 17.024], [3.008, 3.095, 20.058], [0.87, 5.771, 15.055], [5.935, 7.309, 17.636], [4.981, 0.675, 15.116], [9.015, 4.017, 17.878], [5.642, 3.16, 13.811], [10.275, 0.216, 15.392], [7.336, 7.201, 16.145], [2.17, 7.564, 21.196], [0.31, 7.836, 16.623], [9.739, 3.049, 19.77], [6.778, 7.526, 20.079], [1.092, 4.925, 19.814], [10.184, 1.965, 14.635], [8.402, 8.142, 17.711], [10.3, 9.395, 17.258], [6.37, 4.53, 21.91], [7.993, 9.909, 19.683], [0.057, 3.234, 16.568], [8.629, 7.264, 14.908], [9.683, 10.042, 21.808], [4.038, 2.745, 14.448], [10.461, 8.973, 12.429], [10.13, 5.489, 17.644], [9.773, 7.696, 20.961], [3.068, 3.099, 12.589]]}, "structure_after_r2SCAN": {"cell_angstrom": [10.5, 10.5, 31.0], "elements": "O Si Si O O Si Si O O Si O O Si O O O O O Si O O O O O O O O O Si O O Si O O O Si Si O O O Si O O O Si O O Si O O Si Si Si O Si O O O O Si O O Si Si Si O Si Si O O O O Hf Hf O Hf Hf O O O Hf Hf O O O O O O O O O O Hf O O O Hf Hf Hf O O O O O O Hf O Hf O O O O O O O O O Hf Hf Hf O O O Hf O O O Hf O O Hf Hf Hf O O Hf O O Hf O O Hf O Hf U U U O O O O O O O U O O U O O O O O U O U O O O O O U O O O O", "tags": "10001011111010010011000010101010111011110000100001011100011010100010011012111211221212221212222112122111222112121122222121111112121121222211112211111111111111111111111111111111", "positions_angstrom": [[10.162, 0.014, 10.256], [2.773, 7.508, 6.315], [5.548, 6.995, 7.119], [3.584, 1.217, 8.06], [2.458, 2.344, 10.128], [3.217, 6.475, 8.825], [10.391, 5.058, 10.829], [4.959, 9.423, 19.625], [3.616, 0.056, 10.543], [4.25, 10.088, 11.967], [8.304, 2.511, 9.409], [2.497, 7.604, 7.914], [4.544, 6.408, 14.377], [8.548, 8.969, 6.157], [0.393, 4.509, 6.893], [10.482, 1.135, 12.647], [6.854, 7.806, 7.631], [10.115, 5.268, 9.256], [3.684, 1.396, 9.649], [4.483, 8.498, 11.822], [9.142, 8.653, 8.727], [6.147, 5.694, 6.357], [2.276, 0.732, 5.927], [8.913, 0.657, 7.694], [1.383, 4.503, 11.109], [10.33, 0.14, 5.549], [10.121, 0.586, 18.037], [8.212, 4.478, 7.6], [9.882, 10.358, 11.873], [4.796, 1.503, 5.777], [9.232, 4.072, 11.358], [2.027, 4.667, 6.847], [3.111, 6.755, 10.376], [8.306, 10.184, 12.252], [5.091, 2.14, 10.026], [0.05, 9.358, 9.147], [5.36, 3.734, 9.794], [3.398, 10.409, 13.31], [5.715, 0.244, 12.174], [2.053, 7.567, 12.45], [6.69, 4.342, 7.058], [7.545, 0.778, 5.433], [4.416, 7.71, 6.162], [2.776, 3.269, 6.437], [7.153, 0.552, 11.544], [5.593, 3.934, 8.2], [2.401, 5.958, 5.879], [9.656, 5.201, 7.709], [9.346, 6.672, 7.098], [7.541, 2.098, 11.844], [8.824, 0.057, 6.162], [2.726, 3.631, 11.074], [0.686, 7.802, 11.615], [0.887, 8.296, 10.066], [1.202, 10.078, 6.255], [2.55, 5.073, 8.335], [4.798, 6.534, 8.479], [10.28, 6.468, 11.601], [4.032, 4.403, 10.427], [6.364, 1.635, 6.19], [6.686, 4.227, 10.573], [6.475, 1.238, 7.773], [7.969, 3.26, 10.816], [3.366, 1.736, 6.544], [7.773, 1.135, 8.756], [0.888, 9.844, 7.845], [3.506, 7.223, 11.848], [8.456, 7.984, 7.423], [6.737, 3.186, 5.945], [4.26, 6.143, 12.795], [7.256, 0.194, 9.96], [1.851, 8.677, 5.661], [6.556, 5.87, 19.02], [4.879, 2.273, 25.107], [4.874, 5.747, 20.179], [9.789, 1.155, 20.091], [4.848, 3.886, 21.32], [3.128, 1.125, 25.531], [8.146, 2.653, 17.642], [6.183, 0.958, 18.168], [3.126, 10.191, 24.004], [6.631, 10.189, 24.002], [1.388, 9.419, 19.262], [4.878, 3.526, 23.525], [2.516, 2.594, 15.192], [6.631, 8.816, 25.472], [10.129, 8.815, 25.483], [8.39, 8.778, 23.52], [6.123, 6.498, 14.754], [3.126, 6.377, 25.532], [6.741, 9.854, 21.88], [4.879, 0.802, 23.716], [10.126, 4.935, 24.008], [8.378, 6.054, 23.712], [6.63, 1.124, 25.53], [7.302, 9.921, 16.379], [4.912, 10.48, 21.291], [4.878, 7.524, 25.104], [6.694, 9.484, 18.252], [1.37, 8.778, 23.52], [8.381, 3.528, 23.523], [1.008, 1.605, 20.957], [5.816, 3.782, 19.146], [10.365, 3.591, 13.817], [1.378, 0.805, 23.715], [3.125, 4.937, 24.01], [4.877, 6.051, 23.717], [2.91, 6.147, 19.929], [3.034, 7.222, 18.255], [6.63, 3.566, 25.478], [5.266, 2.842, 16.545], [8.38, 0.805, 23.712], [2.306, 9.869, 16.597], [8.283, 1.888, 21.094], [1.377, 3.526, 23.528], [3.124, 8.817, 25.472], [6.628, 6.376, 25.531], [8.38, 2.272, 25.106], [6.628, 4.938, 24.007], [8.472, 3.798, 21.312], [4.879, 8.776, 23.52], [8.345, 1.941, 15.052], [3.039, 10.189, 21.85], [6.81, 1.37, 16.15], [5.169, 1.852, 20.927], [2.933, 4.243, 17.601], [10.189, 4.56, 21.938], [8.38, 7.524, 25.103], [8.209, 5.011, 19.662], [10.124, 3.564, 25.482], [1.345, 3.59, 21.144], [3.79, 9.749, 15.224], [1.375, 7.525, 25.105], [3.071, 4.72, 21.905], [10.125, 6.372, 25.532], [10.129, 10.186, 24.006], [10.128, 1.121, 25.533], [1.376, 6.052, 23.716], [1.385, 9.117, 21.274], [3.386, 0.922, 18.544], [7.574, 5.394, 17.19], [3.332, 9.201, 18.3], [3.128, 3.566, 25.483], [1.377, 2.271, 25.11], [1.877, 5.039, 16.338], [8.402, 8.681, 21.236], [4.538, 2.423, 18.489], [3.888, 7.82, 14.826], [3.845, 5.119, 15.138], [4.801, 9.401, 16.986], [3.319, 3.242, 19.983], [1.09, 5.74, 14.949], [6.227, 7.443, 17.634], [5.15, 0.809, 15.075], [9.288, 4.112, 17.815], [5.798, 3.285, 13.764], [10.508, 0.23, 15.356], [7.556, 7.307, 16.069], [2.497, 7.573, 21.147], [0.65, 7.912, 16.538], [10.004, 3.147, 19.68], [7.156, 7.571, 20.08], [1.361, 5.022, 19.797], [10.396, 1.996, 14.579], [8.716, 8.29, 17.579], [10.621, 9.462, 17.207], [6.669, 4.6, 21.876], [8.281, 10.001, 19.626], [0.303, 3.385, 16.482], [8.875, 7.287, 14.874], [9.99, 10.115, 21.753], [4.198, 2.864, 14.39], [10.494, 8.986, 12.438], [10.421, 5.584, 17.608], [10.038, 7.754, 20.949], [3.162, 3.168, 12.569]]}, "run_times": ["melt and quench of 2 cells with the learned potential PET-MAD, 64 runs (176 atoms): 2,322 to 5,152 s each on 4 vCPUs (AMD EPYC, Intel Xeon).", "r²SCAN relaxation, 127 runs (176 atoms): 468 to 9,899 s each on 16 vCPUs (AMD EPYC, Intel Xeon).", "HSE06 single point, 4 runs (176 atoms): 691 to 1,403 s each on 16 vCPUs (AMD EPYC, Intel Xeon)."]}